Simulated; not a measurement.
{"property": "core-level binding energies and their shifts (XPS)", "surface": "amorphous HfO₂ with 6.7 OH per nm²", "species": "AsH3 (arsine), adsorbed whole. Its As is bonded to 1 Hf of the surface.", "structure_from": "r²SCAN+rVV10 in our DFT code relaxed it, after a search with a learned potential. It's the lowest structure found in which the adsorbate stays whole, and its reactions, which may lead lower, weren't searched for. In that functional it lies at -0.53 eV from the clean slab and the free adsorbate.", "series": ["Core levels after adsorption of the hydrides of Ge, As, Se and Br on amorphous HfO₂ with 6.7 OH per nm², changing the element", "Core levels after adsorption of the hydrides of group 15 on amorphous HfO₂ with 6.7 OH per nm², changing the element", "Core levels after adsorption of the compounds MH3 on amorphous HfO₂ with 6.7 OH per nm², changing the central atom M", "Core levels after adsorption of AsH3 on hydroxylated amorphous oxides, changing the oxide", "Core levels after adsorption of AsH3 on hydroxylated HfO₂, changing its form and face"], "slab": "The slab was cut from a glass that the learned potential PET-MAD-S 1.6 quenched from the melt, and that r²SCAN+rVV10 relaxed to zero stress. Its lower part is held, and carries three split water molecules. That potential placed the water, and annealed the slab, and r²SCAN+rVV10 then chose among several forms. Here its cell has 63 O, 28 Hf, 17 H and As in all, on 1.19 nm², which makes 0.84 of the added species per nm². This is one patch of 1.2 nm² of one glass, whose sites differ from each other and from other patches'.", "definition": "A binding energy is the energy that takes one electron out of that atom's core shell, with the other electrons relaxed and the nuclei held, as in the main line of an X-ray photoelectron spectrum (XPS). It counts from the clean face's vacuum level, with the substrate's own lines held where they are on the clean face, as spectra are aligned in practice. A measured spectrum counts from the sample's Fermi level, and so lies several eV lower, so it's the distances between the lines here, the substrate's included, that compare with one. A shift is this line less the other, so that a positive one is a higher binding energy. Its initial-state part is the change in the depth of the shell's Kohn–Sham level without a hole, and its final-state part is the rest, which is negative where the hole is better screened. Satellites, multiplets and vibrations are left out.", "method": "Plane-wave PAW DFT in VASP 6.6.1, in r²SCAN, HSE06 and PBEsol, all on that one structure, with a cutoff of 450 eV, real-space projectors, Gaussian smearing of 0.05 eV, the Γ point, and the Coulomb kernel cut off across the vacuum. The PAW files are O, Hf_sv_GW, H and As_GW. Each energy is the difference of two self-consistent total energies, with and without the hole (ΔSCF). The hole is spherical and has no spin, and the rest of the core is frozen. The runs have no spin. The electron leaves the slab. Our own classical correction turns the thin slab, with a hole in every cell, into a thick solid with one hole. It treats the hole as a charge in a layered dielectric (after Komsa and Pasquarello, Phys. Rev. Lett. 110, 095505, 2013), whose permittivity is the slab's own answer to a field in r²SCAN. With a hole the bands' fillings are held, with few or no empty bands, so VASP's warnings of too few bands and of their order are expected. The energy is minimised until a step gains under 3 meV, or for at most 16 steps (twice, if those still gain over 30), in PBEsol from the ground state's orbitals, and then in each other functional from the last one's. That aims at the state which grows out of the ground state, though where the hole pulls an empty level down, electrons can drift into it. Charges are Bader's, from critic2, and count the hole's own. They're only a rough guide to a shift, since a hole makes its atom's basin swell, and the border between two atoms of one element moves easily. So a species' gain of Bader electrons overstates what the hole draws from the slab, most of all where its atom is bonded to the surface. A bond here is a distance within about 0.4 Å of the sum of two covalent radii.", "scale": "The calculation gives only differences, so each functional is made to match one measured line of each element, which no shift depends on: As 3d5/2 at 41.7 eV from the Fermi level in arsenic (as given by the X-Ray Data Booklet), with HSE06 made to match r²SCAN on AsH3 gas instead; Hf 4f7/2 at 14.2 eV from the Fermi level in hafnium (as given by the X-Ray Data Booklet), with HSE06 made to match r²SCAN on HfCl4 gas instead; O 1s at 539.9 eV in H2O gas (as given by Ozaki et al., 2016). ", "known_errors": "Our lab check was on OH, water and small molecules on oxides, half of them on TiO₂. r²SCAN missed 14 measured shifts between two lines of one element in one sample by 0.30 eV on average, or 11% of their mean size (HSE06 by 0.31 eV and PBEsol by 0.29 eV), and by 1.1 at most, and had the right sign in 14 of the 14 of 0.2 eV or more. It missed 4 distances between lines of unlike elements by 0.34 eV on average, or 0.16% (HSE06 by 0.26 eV and PBEsol by 0.53 eV), and by 0.5 at most. That met our own marks. It had no case like this one, with such a species on this sort of substrate, so these values' errors may be larger. A transition metal's own line in a compound is less sure: r²SCAN missed 6 measured shifts of Ti, Cr, Fe and Co between gases by 0.45 eV on average, or 18% (HSE06 by 0.30 eV). The scale of As and Hf is set in a metallic crystal, and carries over to other materials less well. On such scales r²SCAN's binding energies of gases were off from measurements by -0.1 to +0.1 eV for Sn, -1.2 to -0.3 eV for Ti, -1.1 to -0.3 eV for Cr, +0.3 to +0.4 eV for Fe and +0.2 to +0.9 eV for Co (at most 0.3%), and no other element was tested. A distance between such a line and another element's has that error too, and shifts between like compounds should be surer. On the molecules by which we chose the PAW files, r²SCAN's shifts differed on average from those of all-electron PySCF, whose whole core relaxes, by 0.07 eV for As (3%; 3 molecules; 0.03 eV in the final-state part alone), 0.04 eV for Hf (2%; 3 molecules; 0.25 eV in the final-state part alone) and 0.03 eV for O (2%; 8 molecules; 0.05 eV in the final-state part alone). In tests on a few insulators and semiconductors, a line moved by 0.03 eV on average and 0.16 at most with the holes twice as far apart, at the same coverage (21 holes, in PBEsol); by 0.03 eV on average and 0.10 at most with a thicker slab (9 holes, in PBEsol); by 0.01 eV on average and 0.08 at most with a finer k-mesh (15 holes, in PBEsol); by 0.03 eV on average and 0.13 at most with a cutoff of 600 eV and exact projectors (9 holes, in r²SCAN). Between our thin slabs of one compound, the distance of the substrate's own lines from each other varies by up to about 0.4 eV (0.7 in SrTiO₃). No shift of a surface species from a free molecule was checked against measurements, and such a one also has the error of the face's vacuum level. The lines are for this coverage, and include the field of the species in the other cells. In three PBEsol tests outside metals, a quarter of the coverage moved a line by 0.14 to 0.37 eV, or 14 to 27% of the species' change to the vacuum level. A line also depends on its structure: bonds 0.02 Å shorter moved one molecule's Hf 4f by 0.22 eV.", "substrate": {"about": "Its own lines are of a hole on one atom near the clean slab's middle, which is only 6 Å under its outermost atoms, moved by their initial-state shifts to the mean of that element's atoms there.", "binding_energy_eV": {"Hf 4f7/2": {"r²SCAN": 20.53, "HSE06": 20.5, "PBEsol": 20.19}, "O 1s": {"r²SCAN": 534.35, "HSE06": 534.35, "PBEsol": 534.51}}, "standard_deviation_of_those_atoms'_levels_in_r²SCAN_eV": {"Hf": 0.2, "O": 0.3}, "electronic_permittivity_in_the_slab's_middle_in_r²SCAN": 4.4, "change_of_the_vacuum_level_from_the_clean_face's_in_r²SCAN_eV": -0.12}, "lines": [{"line": "As 3d5/2", "atom": "As1", "which_is": "As in AsH3, bonded to 3 H, and to Hf of the surface", "atoms_like_it_with_itself": 1, "bond_lengths_ang": {"H": [1.51, 1.51, 1.51], "surface Hf": [3.15]}, "height_over_the_clean_face's_outermost_heavy_atom_ang": -1.0, "binding_energy_eV": {"r²SCAN": 47.78, "HSE06": 47.85, "PBEsol": 47.62}, "shifts": [{"from": "free AsH3's As bonded to 3 H", "eV": {"r²SCAN": -1.16, "HSE06": -1.1, "PBEsol": -1.29}, "initial-state_part_in_r²SCAN_eV": 0.42, "final-state_part_in_r²SCAN_eV": -1.58}], "in_r²SCAN": {"bader_charge_without_and_with_the_hole_e": [0.71, 0.55], "species'_gain_of_bader_electrons_with_the_hole": 0.17, "correction_for_the_hole's_images_already_included_eV": 2.67}}, {"line": "Hf 4f7/2", "atom": "Hf2", "which_is": "surface Hf bonded to 6 O, and to As of the species", "atoms_like_it_with_itself": 1, "bond_lengths_ang": {"O": [1.98, 2.06, 2.08, 2.11, 2.21, 2.25], "species As": [3.15]}, "height_over_the_clean_face's_outermost_heavy_atom_ang": -3.3, "binding_energy_eV": {"r²SCAN": 20.77, "HSE06": 20.75, "PBEsol": 20.41}, "shifts": [{"from": "the substrate's own line", "eV": {"r²SCAN": 0.24, "HSE06": 0.25, "PBEsol": 0.22}, "initial-state_part_in_r²SCAN_eV": 0.19, "final-state_part_in_r²SCAN_eV": 0.05}], "in_r²SCAN": {"bader_charge_without_and_with_the_hole_e": [2.59, 2.72], "correction_for_the_hole's_images_already_included_eV": 2.37}}], "agreement_of_the_functionals": {"shifts_whose_sign_they_agree_on": 2, "shifts_whose_sign_they_disagree_on": 0, "their_mean_span": "0.11 eV, or 16% of the shifts' mean size"}, "clean_face's_top_atoms'_binding_energies_in_r²SCAN_eV": ["Hf bonded to 6 O, 3.3 Å deep: 20.79", "Hf bonded to 7 O, 3.3 Å deep: 20.74"], "structure": {"about": "In Å, with z along the outward normal. The atoms with lines are numbered, and the rest of the species and the slab's nearest atoms follow.", "cell_ang": [[11.045, 0.0, 0.0], [-0.301, 10.819, 0.0], [0.0, 0.0, 23.0]], "atoms": ["As1 0.00 0.00 0.00", "Hf2 -0.94 -1.99 -2.26", "H -0.86 1.23 0.19", "H 0.29 -0.18 1.48", "H 1.27 0.79 -0.26", "O -1.88 -2.49 -3.93", "O -0.01 -0.42 -3.22", "O 1.08 -2.44 -2.07", "O -2.39 -2.30 -0.78", "O -2.31 -0.26 -2.35", "O -0.62 -4.19 -2.60", "H -2.50 -3.24 -0.52", "H 3.85 2.04 0.17", "H -3.63 0.64 1.10", "O 2.92 2.91 -1.63", "O -3.83 0.65 0.17", "O 2.10 1.02 -3.22", "O -0.58 2.55 -2.63", "Hf 1.92 -1.07 -3.47", "H -3.19 3.04 1.51", "O 4.52 1.45 -0.20", "Hf -1.18 -4.24 -4.69", "Hf -3.95 -0.82 -1.37", "O -2.98 3.16 -1.60", "Hf -1.39 0.99 -3.84", "Hf 1.36 3.02 -2.87", "Hf 4.04 1.19 -2.29", "Hf 1.59 -4.36 -2.70", "O 1.10 -1.97 -5.20"]}, "run_times": ["the ground state of a slab in VASP, in PBEsol and then r²SCAN and then HSE06, with its answer to a field (109 atoms): 1,967 s on 16 vCPUs (AMD EPYC).", "a core hole of a slab in VASP, in PBEsol and then r²SCAN and then HSE06, 2 runs (109 atoms): 1,487 to 1,807 s each on 16 vCPUs (AMD EPYC)."]}